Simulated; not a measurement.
{"formula": "LiNi6Si6", "space_group": "P6/mmm", "property": "plasma frequency and Fermi velocity", "method": {"name": "r²SCAN", "program": "The DFT code and BoltzTraP2 26.3.1", "known_error": "In our tests on 28 metals, its plasma frequencies missed the measured ones by 13% in the median and were mostly too high, most of all in the magnets Fe and FeSn, at 1.7 and 2.6 times the measured."}, "notes": ["BoltzTraP2 interpolated the bands from 112 irreducible k-points. The sums over the Fermi surface are at 300 K, without spin–orbit coupling. The plasma frequency is Drude's, unscreened. All electrons are taken to have one mean free path λ, which isn't calculated. Correlations that make electrons heavier are left out."], "structure": {"cell": {"a": 8.374, "c": 7.529}, "sites": [["Li", "1a", 0, 0, 0], ["Li", "2d", "1/3", "2/3", 0.5], ["Ni", "6i", 0.5, 0, 0.2449], ["Ni", "12o", 0.1668, 0.3336, 0.252], ["Si", "2e", 0, 0, 0.3435], ["Si", "4h", "1/3", "2/3", 0.1568], ["Si", "6j", 0.3305, 0, 0], ["Si", "6k", 0.3367, 0, 0.5]], "relaxed_in": "r²SCAN", "starting_structure": "a measured one from the Crystallography Open Database"}, "values": {"plasma_frequency_eV": 3.96, "rms_fermi_velocity_1e5_m_per_s": 5.57, "resistivity_times_mean_free_path_1e-16_ohm_m2": 18.0, "lowest_plasma_frequency_eV": 2.47, "highest_plasma_frequency_eV": 5.91, "resistivity_times_mean_free_path_along_best_axis_1e-16_ohm_m2": 8.43, "resistivity_times_mean_free_path_along_worst_axis_1e-16_ohm_m2": 41.8}, "ground_state": {"method": "r²SCAN", "program": "dft", "energy_above_hull_meV_per_atom": 8, "magnetic_order": "none"}, "notes_on_the_results": {"notes": ["The plasma frequency is 2.47 eV in the ab plane and 5.91 along c, with a root mean square of 3.96. On their own k-mesh, these sums have 0.23 states per eV and atom at the Fermi level.", "The resistivity times λ is 41.8 × 10⁻¹⁶ Ω m² in the ab plane and 8.43 along c, with a harmonic mean of 18.0."]}, "run_times": {"this_property": ["r²SCAN single point with band energies, 5 runs (39 atoms, 150 k-points): from 13 s (bands at 28 k-points) to 93 s (bands at 320 k-points) on 16 vCPUs (AMD EPYC), summing to 4.2 min.", "BoltzTraP2, band interpolation and Boltzmann transport, 3 runs (39 atoms, 11 bands): from 4 s (28 irreducible k-points) to 5 s (112 irreducible k-points) on 4 vCPUs (AMD EPYC), summing to 14 s.", "Together these used 68 vCPU-minutes."]}}